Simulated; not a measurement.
{"formula": "EuMg5Sb4", "space_group": "P-3m1", "property": "electric field gradients and quadrupole couplings", "method": {"name": "r²SCAN+rVV10", "program": "dft", "known_error": "In our tests on 74 crystals, none a known magnet or with a U, 83 quadrupole couplings lay typically 10% from the measured ones, but small ones can be far off, and in four salts with nearly degenerate d orbitals Fe's Mössbauer splittings were mostly 1.6 to 3 times too large."}, "notes": ["The gradients are for atoms at rest. Vzz is the tensor's principal value of largest size. A coupling is the size of eQVzz/h, for the isotope's tabulated quadrupole moment Q (Stone, IAEA, INDC(NDS)-0833, 2021). A site's number counts its element's sites in the structure's order.", "Spin–orbit coupling is left out, which can move the gradients at and beside Eu and Sb. In our tests it moved some heavy elements' by next to nothing, and Bi's in Bi₂Se₃ by over half.", "We haven't compared a gradient at Eu with measurement, so the known error doesn't cover it.", "The gradients are those of the magnetic state, whose order, uneven filling of the orbitals or slight distortion can give a site a gradient or an asymmetry that the structure's symmetry forbids. Where it makes a site's atoms differ, the largest is given. An NQR line leaves out the hyperfine field of that order, which would split it.", "The remaining notes are on the crystal's structure and ground state.", "r²SCAN can make the volume of a compound of divalent Eu 5% too small."], "caution": "Some of these results are doubtful; see the notes after them.", "structure": {"cell": {"a": 4.619, "c": 14.883}, "sites": [["Eu", "1a", 0, 0, 0], ["Mg", "1b", 0, 0, 0.5], ["Mg", "2d", "1/3", "2/3", 0.1938], ["Mg", "2d", "1/3", "2/3", 0.6742], ["Sb", "2d", "1/3", "2/3", 0.39], ["Sb", "2d", "1/3", "2/3", 0.8695]], "relaxed_in": "r²SCAN+rVV10", "starting_structure": "a calculated one, made by putting other elements into a structure from the Materials Project or the Crystallography Open Database and relaxing it with the learned potential PET-OMat"}, "values": {"sites": {"Eu": {"Vzz_1e21_V_per_m2": -0.44, "asymmetry": 0.0, "isotope": "151Eu", "quadrupole_coupling_size_MHz": 9.71, "highest_NQR_line_MHz": 2.91}, "Mg1": {"Vzz_1e21_V_per_m2": 0.12, "asymmetry": 0.0, "isotope": "25Mg", "quadrupole_coupling_size_MHz": 0.6, "highest_NQR_line_MHz": 0.18}, "Mg2": {"Vzz_1e21_V_per_m2": 0.01}, "Mg3": {"Vzz_1e21_V_per_m2": 0.15, "asymmetry": 0.0, "isotope": "25Mg", "quadrupole_coupling_size_MHz": 0.707, "highest_NQR_line_MHz": 0.212}, "Sb1": {"Vzz_1e21_V_per_m2": 1.14, "asymmetry": 0.0, "Vzz_axis": "along c (towards a neighbouring Mg)", "isotope": "121Sb", "quadrupole_coupling_size_MHz": 14.9, "highest_NQR_line_MHz": 4.47}, "Sb2": {"Vzz_1e21_V_per_m2": 1.67, "asymmetry": 0.0, "Vzz_axis": "along c (towards a neighbouring Mg)", "isotope": "121Sb", "quadrupole_coupling_size_MHz": 21.9, "highest_NQR_line_MHz": 6.57}}}, "ground_state": {"method": "r²SCAN+rVV10", "program": "dft", "energy_above_hull_meV_per_atom": 6, "magnetic_order": "ferromagnetic", "kind_of_order_is_decided_in_this_method": false}, "notes_on_the_results": {"notes": ["By Löwdin's projections, Sb1's p orbital along the axis of Vzz holds 1.63 electrons, and the two across it 1.66 each on average; Sb2's p orbital along the axis of Vzz holds 1.53 electrons, and the two across it 1.54 each on average. These counts move charge from anions to cations, so they compare only between sites with like neighbours, and to about 0.03 electron. In our tests an imbalance of under 0.2 electron followed the gradient poorly.", "At Eu, Mg1, Mg2 and Mg3, a coarser mesh of k-points may change the gradient by up to a quarter, or by 0.04 × 10²¹ V/m² where it is small.", "At Mg2 the asymmetry comes out as 0.00, and 25Mg's coupling and highest NQR line as 0.026 and 0.008 MHz. Only Vzz is given as a value, and it shows only that the gradient is near zero, since in a metal so small a one may be mostly the k-mesh's noise.", "The remaining notes are on the crystal's structure and ground state.", "The magnetic order is undecided, since the lowest states are too close to rank with confidence.", "r²SCAN puts europium's filled 4f states too high, which often closes a gap, and then makes its magnetic order unreliable. In that functional the crystal's electrons nearly fill whole bands, so the real one may well be a semiconductor.", "Spin–orbit coupling takes the ground state's density of states at the Fermi level from 0.08 to 0.32 per eV per atom.", "r²SCAN+rVV10 can choose the wrong magnetic order in a metal."]}, "run_times": {"this_property": ["r²SCAN+rVV10 single point with electric field gradients, 2 runs (10 atoms, spin-polarised): 49 s (960 k-points) and 2.3 min (1,800 k-points) on 16 vCPUs.", "r²SCAN+rVV10 single point (10 atoms, 432 k-points, spin-polarised): 41 s on 16 vCPUs (Intel Xeon).", "Together these used 61 vCPU-minutes."]}}